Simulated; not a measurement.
{"material": "P-3m1 TiTe₂(0001) on P4/mmm TaRu(110)", "family": "joints between two conductors", "design": {"substrate": "TaRu", "film": "TiTe2", "fit": 1}, "method": "One abrupt interface between two stoichiometric slabs in vacuum, at 0 K, with the film strained to the substrate. Indices are on the axes of each space group's standard setting. Each crystal was relaxed beforehand in r²SCAN+rVV10 in VASP. The learned potential PET-MAD ranked its faces and endings, and with D3 chose the arrangement, and but for magnetic metals and some other magnets set the film's thinning and inner displacements and each slab's far face, which DFT holds as they are. r²SCAN+rVV10 in our DFT code (PAW, 480 eV, dipole correction) relaxed up to 6 Å on each side of the interface, and the same atoms of each slab alone, for up to three pairs of endings. The values are those of the pair with the highest work of separation less the cost of its two cuts, which is the potential's less what the bare slabs gain in DFT.", "check_against_measurements": {"summary": "The works were compared with published values for 30 pairs. The 6 pairs of solid elements, whose values rest on estimated surface energies, were 0.27 J/m² off (root mean square), but the 24 of a metal on a carbide, nitride or boride, mostly measured as liquid drops and then raised by 28% (the median by which the solid metals' calculated surface energies exceed their liquids' measured surface tensions), were 1.3 J/m² too high on average, and their differences hardly beat predicting none (1.15 against 1.26 J/m²). The work functions of 41 faces, nearly all of elements, were 0.31 eV off, and 0.11 eV too low on average. Works between other compounds, and the distance, are unchecked. About a fifth of the library was added after this comparison: most of its magnets, ordered alloys and semimetals, every crystal of over 24 atoms, and those with Pr, Nd or a noble gas.", "properties": {"work of separation": {"bar": "missed, with an error in a change of 1.18 J/m², against a bar of 0.45 and 1.44 for predicting no change", "least_change_taken_as_resolved": "1.45 J/m²"}, "contact potential": {"bar": "missed, with an error in a change of 0.41 eV, against a bar of 0.30 and 0.82 for predicting no change", "least_change_taken_as_resolved": "0.45 eV"}}}, "warnings": ["Nothing tests how far the two crystals would react in time, or whether this interface could be grown. Other faces, endings or oxygen contents can give very different values."], "substrate": {"formula": "TaRu", "space_group": "P4/mmm", "lattice_lengths_A": [3.042, 3.042, 3.378], "face": "(110)", "cells_in_the_ending": 1, "outer_planes_before_relaxing": "TaRu, TaRu at 2.2 Å", "on_the_relaxed_bare_face": "each element's outermost atom lies at a depth of 0.0 Å for Ta and 0.2 Å for Ru", "bare_work_function_eV": 4.75}, "film": {"formula": "TiTe2", "space_group": "P-3m1", "lattice_lengths_A": [3.782, 3.782, 6.66], "face": "(0001)", "cells_in_the_ending": 1, "outer_planes_before_relaxing": "Te, Ti at 1.7 Å", "on_the_relaxed_bare_face": "each element's outermost atom lies at a depth of 0.0 Å for Te and 1.7 Å for Ti", "note": "The lattice lengths are the unstrained crystal's, and the bare levels the strained film's.", "bare_work_function_eV": 5.03}, "fit": "7 cells of TiTe₂(0001) on 6 of TaRu(110), with [1-100] along [001], in 87.2 Å² and 114 atoms; the film is strained by +3.1% and −2.5% in the plane and +0.0% along its normal", "values": {"work_of_separation_J_per_m2": 1.81, "shortest_distance_across_A": 2.6, "contact_potential_eV": 0.28}, "standard_errors": {}, "definitions": {"work_of_separation_J_per_m2": "The energy to part the interface into two relaxed slabs, with the film still strained.", "shortest_distance_across_A": "The shortest distance between an atom of the substrate and one of the film.", "contact_potential_eV": "The film's work function less the substrate's, on the bare faces that join."}, "search": ["the learned potential PET-MAD, with D3's dispersion, relaxed 32 placings, and has a work of separation of 2.18 J/m² for this one", "TaRu ends, before relaxing and in one cell of its face, in TaRu, TaRu at 2.2 Å", "TiTe₂ ends, before relaxing and in one cell of its face, in Te, Ti at 1.7 Å"], "other_endings": [], "bonding": "shortest distance across 2.60 Å (Te–Ru, the film's atom first); contacts within 1.17 times their covalent radii and 0.7 Å of both atoms' shortest: Te–Ru 6.9 per nm² at 2.60–2.98 Å, Te–Ta 12.6 per nm² at 2.81–3.26 Å", "structure": {"cell_A": [[-6.756, 0.0, 0.0], [-3.378, -12.905, 0.0], [0.0, 0.0, 38.4]], "symbols": "Ta Ru Ta Ru Ta Ru Ta Ru Ta Ru Ta Ru Ta Ru Ta Ru Ta Ru Ta Ru Ta Ru Ta Ru Ta Ru Ta Ru Ta Ru Ta Ru Ta Ru Ta Ru Ta Ru Ta Ru Ta Ru Ta Ru Ta Ru Ta Ru Ta Ru Ta Ru Ta Ru Ta Ru Ta Ru Ta Ru Ta Ru Ta Ru Ta Ru Ta Ru Ta Ru Ta Ru Te Ti Te Te Ti Te Te Ti Te Te Ti Te Te Ti Te Te Ti Te Te Ti Te Te Ti Te Te Ti Te Te Ti Te Te Ti Te Te Ti Te Te Ti Te Te Ti Te", "substrate_atoms": 72, "positions_from_the_learned_potential_A": [[-6.75, -6.45, 7.62], [-5.06, -4.3, 7.82], [-6.76, -8.6, 9.78], [-5.07, -6.45, 9.9], [-6.76, -6.45, 12.01], [-5.07, -8.6, 12.02], [-6.76, -8.5, 14.16], [-4.92, -6.45, 14.16], [-6.76, -6.29, 16.36], [-5.29, -8.61, 16.3], [-6.77, -8.7, 18.62], [-5.15, -6.49, 18.31], [-6.75, -2.15, 7.62], [-5.06, -0.0, 7.82], [-6.76, -4.3, 9.78], [-5.07, -2.15, 9.9], [-6.76, -2.15, 12.01], [-5.07, -4.3, 12.02], [-6.74, -4.4, 14.19], [-5.22, -2.16, 14.16], [-6.75, -2.37, 16.49], [-4.88, -4.32, 16.3], [-6.74, -4.26, 18.84], [-4.88, -2.13, 18.3], [-3.37, -6.45, 7.62], [-1.68, -4.3, 7.82], [-3.38, -8.6, 9.78], [-1.7, -6.45, 9.9], [-3.38, -6.45, 12.01], [-8.45, -8.6, 12.02], [-3.38, -8.69, 14.18], [-1.82, -6.44, 14.16], [-3.36, -6.65, 16.42], [-8.26, -8.6, 16.3], [-3.39, -8.65, 18.56], [-8.29, -6.46, 18.32], [-3.37, -2.15, 7.62], [-1.68, -0.0, 7.82], [-3.38, -4.3, 9.78], [-1.7, -2.15, 9.9], [-3.38, -2.15, 12.01], [-1.69, -4.3, 12.02], [-3.38, -4.2, 14.15], [-1.52, -2.17, 14.17], [-3.35, -1.99, 16.3], [-1.9, -4.32, 16.31], [-3.32, -4.36, 18.49], [-1.81, -2.18, 18.31], [-6.75, -10.75, 7.62], [-5.06, -8.6, 7.82], [-3.38, -0.0, 9.78], [-5.07, -10.76, 9.9], [-6.76, -10.76, 12.01], [-5.07, -12.9, 12.02], [-3.38, -0.1, 14.18], [-5.23, -10.76, 14.15], [-6.77, -10.93, 16.41], [-1.49, -0.04, 16.3], [-6.76, -12.79, 18.62], [-4.93, -10.8, 18.25], [-3.37, -10.75, 7.62], [-8.43, -8.6, 7.82], [-6.76, -0.0, 9.78], [-8.45, -10.76, 9.9], [-3.38, -10.76, 12.01], [-8.45, -12.9, 12.02], [-3.38, -12.83, 14.15], [-8.3, -10.75, 14.14], [-3.4, -10.65, 16.25], [-5.28, -0.03, 16.29], [-6.75, -0.12, 18.62], [-8.61, -10.75, 18.25], [-4.37, -0.7, 30.78], [-6.59, -11.77, 29.07], [-8.81, -11.76, 27.37], [-4.28, -0.64, 24.25], [-6.45, -11.83, 22.5], [-8.64, -11.67, 20.76], [-0.99, -2.54, 30.78], [-6.59, -0.71, 29.07], [-2.06, -0.69, 27.37], [-0.82, -2.5, 24.24], [-6.47, -0.64, 22.52], [-1.9, -0.89, 20.81], [-7.74, -6.23, 30.78], [-6.59, -4.39, 29.07], [-2.06, -4.38, 27.37], [-7.57, -6.25, 24.24], [-6.49, -4.36, 22.53], [-2.02, -4.38, 20.97], [-4.37, -4.38, 30.78], [-3.21, -2.55, 29.07], [-5.43, -2.54, 27.37], [-4.3, -4.37, 24.32], [-3.11, -2.53, 22.74], [-5.25, -2.52, 20.87], [-7.74, -9.92, 30.78], [-6.59, -8.08, 29.07], [-8.81, -8.07, 27.37], [-7.59, -9.95, 24.18], [-6.45, -8.12, 22.52], [-8.66, -7.9, 20.83], [-4.37, -8.07, 30.78], [-3.21, -6.24, 29.07], [-5.43, -6.23, 27.37], [-4.27, -8.11, 24.27], [-3.11, -6.22, 22.74], [-5.26, -6.21, 20.9], [-4.37, -11.76, 30.78], [-3.21, -9.93, 29.07], [-5.43, -9.91, 27.37], [-4.25, -11.73, 24.19], [-3.07, -9.87, 22.57], [-5.23, -9.97, 20.77]], "relaxed_positions_A": [[-6.75, -6.45, 7.62], [-5.06, -4.3, 7.82], [-6.76, -8.6, 9.78], [-5.07, -6.45, 9.9], [-6.76, -6.45, 12.01], [-5.07, -8.6, 12.02], [-6.76, -8.54, 14.16], [-4.95, -6.45, 14.16], [-6.74, -6.34, 16.33], [-5.28, -8.63, 16.33], [-6.76, -8.7, 18.6], [-5.13, -6.53, 18.36], [-6.75, -2.15, 7.62], [-5.06, -0.0, 7.82], [-6.76, -4.3, 9.78], [-5.07, -2.15, 9.9], [-6.76, -2.15, 12.01], [-5.07, -4.3, 12.02], [-6.75, -4.37, 14.17], [-5.22, -2.15, 14.17], [-6.73, -2.33, 16.42], [-4.93, -4.33, 16.35], [-6.79, -4.32, 18.81], [-4.94, -2.1, 18.35], [-3.37, -6.45, 7.62], [-1.68, -4.3, 7.82], [-3.38, -8.6, 9.78], [-1.7, -6.45, 9.9], [-3.38, -6.45, 12.01], [-8.45, -8.6, 12.02], [-3.38, -8.68, 14.19], [-1.78, -6.45, 14.15], [-3.36, -6.62, 16.35], [-8.25, -8.62, 16.32], [-3.38, -8.63, 18.44], [-8.28, -6.44, 18.31], [-3.37, -2.15, 7.62], [-1.68, -0.0, 7.82], [-3.38, -4.3, 9.78], [-1.7, -2.15, 9.9], [-3.38, -2.15, 12.01], [-1.69, -4.3, 12.02], [-3.38, -4.22, 14.17], [-1.51, -2.16, 14.17], [-3.34, -2.03, 16.27], [-1.85, -4.32, 16.3], [-3.31, -4.38, 18.49], [-1.74, -2.3, 18.34], [-6.75, -10.75, 7.62], [-5.06, -8.6, 7.82], [-3.38, -0.0, 9.78], [-5.07, -10.76, 9.9], [-6.76, -10.76, 12.01], [-5.07, -12.9, 12.02], [-3.37, -0.1, 14.19], [-5.22, -10.77, 14.15], [-6.76, -10.92, 16.37], [-1.48, -0.05, 16.35], [-6.76, -12.85, 18.54], [-4.96, -10.88, 18.32], [-3.37, -10.75, 7.62], [-8.43, -8.6, 7.82], [-6.76, -0.0, 9.78], [-8.45, -10.76, 9.9], [-3.38, -10.76, 12.01], [-8.45, -12.9, 12.02], [-3.38, -12.84, 14.16], [-8.3, -10.75, 14.15], [-3.39, -10.65, 16.23], [-5.26, -0.03, 16.33], [-6.74, -0.09, 18.6], [-8.6, -10.72, 18.31], [-4.41, -0.76, 30.89], [-6.63, -11.83, 29.19], [-8.86, -11.82, 27.49], [-4.32, -0.73, 24.26], [-6.48, -11.91, 22.54], [-8.67, -11.73, 20.79], [-1.03, -2.61, 30.89], [-6.63, -0.77, 29.19], [-2.1, -0.76, 27.49], [-0.86, -2.57, 24.29], [-6.52, -0.73, 22.56], [-1.94, -0.94, 20.78], [-7.79, -6.29, 30.89], [-6.63, -4.46, 29.19], [-2.1, -4.45, 27.49], [-7.62, -6.32, 24.29], [-6.52, -4.44, 22.6], [-2.02, -4.48, 20.99], [-4.41, -4.45, 30.89], [-3.25, -2.62, 29.19], [-5.48, -2.6, 27.49], [-4.32, -4.44, 24.32], [-3.1, -2.6, 22.73], [-5.3, -2.6, 20.9], [-7.79, -9.98, 30.89], [-6.63, -8.15, 29.19], [-8.86, -8.13, 27.49], [-7.65, -10.04, 24.23], [-6.56, -8.19, 22.56], [-8.74, -7.99, 20.82], [-4.41, -8.14, 30.89], [-3.25, -6.3, 29.19], [-5.48, -6.29, 27.49], [-4.34, -8.17, 24.28], [-3.11, -6.3, 22.74], [-5.32, -6.29, 20.94], [-4.41, -11.82, 30.89], [-3.25, -9.99, 29.19], [-5.48, -9.98, 27.49], [-4.28, -11.8, 24.21], [-3.11, -9.91, 22.62], [-5.29, -10.03, 20.83]], "largest_force_eV_per_A": 0.059}, "run_times": ["structure search with the learned potential PET-MAD and D3 (114 atoms): 167 s on 16 vCPUs (AMD EPYC).", "r²SCAN+rVV10 relaxation of a slab in our DFT code, 3 runs (42 to 114 atoms): 59 to 1,452 s each on 16 vCPUs (AMD EPYC).", "r²SCAN+rVV10 single point of a slab in our DFT code (114 atoms): 256 s on 60 vCPUs (Intel Xeon).", "r²SCAN+rVV10 single point of a slab in our DFT code, 2 runs (42 to 72 atoms): 62 to 132 s each on 16 vCPUs (AMD EPYC)."]}